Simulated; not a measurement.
{"formula": "Ba3SrMo2O9", "space_group": "P-3m1", "property": "Bader charges", "method": {"name": "r²SCAN+U (U = 2.7 eV on Mo), with Bader's analysis of the density", "program": "our DFT code", "known_error": "In our tests on over 100 crystals, our DFT code's and VASP's mean charges of an element differed by 0.01 e in the median, and by about 0.3 e at most, in perchlorates, where our DFT code's match a calculation with all the electrons."}, "notes": ["Sites are numbered by element in the order of the structure's list, and are given only where an element's atoms differ by 0.05 e or more.", "A Bader charge is not an oxidation state: in a salt it's usually smaller, and in an alloy it also counts how the atoms share the space.", "Our own script averages the atoms' charges, and gives any maximum of the density on a bond between two like atoms of a non-metal or metalloid to those atoms.", "The remaining notes are on the crystal's structure and ground state.", "The gap in r²SCAN+U may be too narrow, but a U on Mo or W can also open a gap in a crystal that is really a metal.", "r²SCAN+U can choose the wrong magnetic order, or give one to a crystal that really has none.", "A U can give moments to a compound with one d electron that really has none, as it does the metal SrVO₃, and VO₂, whose ions really pair."], "caution": "The crystal's structure or ground state is in some doubt; see the notes after the results.", "values": {"mean_charges_e": {"Ba": 1.59, "Sr": 1.58, "Mo": 2.61, "O": -1.29}, "charges_of_unlike_sites_e": {"O1": -1.33, "O2": -1.27}, "mean_basin_volumes_Å3": {"Ba": 23.5, "Sr": 15.1, "Mo": 9.4, "O": 13.9}}, "structure": {"cell": {"a": 5.96, "c": 7.452}, "sites": [["Ba", "1a", 0, 0, 0], ["Ba", "2d", "1/3", "2/3", 0.3006], ["Sr", "1b", 0, 0, 0.5], ["Mo", "2d", "1/3", "2/3", 0.8373], ["O", "3e", 0.5, 0, 0], ["O", "6i", 0.1787, 0.8213, 0.7034]], "relaxed_in": "r²SCAN+U (U = 2.7 eV on Mo)", "starting_structure": "a calculated one from the Alexandria database"}, "ground_state": {"method": "r²SCAN+U", "program": "our DFT code", "energy_above_hull_meV_per_atom": 35, "magnetic_order": "antiferromagnetic"}, "notes_on_the_results": {"notes": ["The remaining notes are on the crystal's structure and ground state.", "Started from a learned potential's guess instead, DFT relaxes the crystal into another form, with space group C2 and 15.29 Å³ per atom, which is 13 meV per atom lower, and which the energy above the hull doesn't count."]}, "run_times": {"this_property": ["Our DFT code, r²SCAN+U single point with Bader charges (30 atoms, 144 k-points, spin-polarised): 43 s on 16 vCPUs (AMD EPYC)."]}}